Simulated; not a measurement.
{"formula": "RbAg3HfSe4", "space_group": "P-43m", "property": "relaxed structure and formation energy", "method": {"name": "r²SCAN+rVV10", "program": "dft"}, "notes": ["A learned potential took the relaxation's first steps, and DFT finished it. No distortion of lower symmetry was looked for, except any that an order of spins or orbitals brings, so the crystal may be unstable against one.", "The values with spin–orbit coupling rest on a further run, with no atom moved. All the others leave it out.", "The hull is built from a list of measured and predicted phases of these elements, in the same method. Most of those were relaxed by a learned potential and then loosely by DFT, which in a few left the potential's cell as it was.", "In our tests the cohesive energies of 22 transition metals missed by 0.4 eV per atom on average, and a compound carries its elements' errors in proportion.", "The formation energy is relative to bcc Rb, fcc Ag, hcp Hf and trigonal Se.", "Our list of phases has no other structure of this formula, so none was compared.", "r²SCAN+rVV10 puts Cu's and Ag's filled d levels too high, so such a compound's gap is typically 0.6 to 1.1 eV too narrow, and can close."], "values": {"formation_energy_eV_per_atom": -0.777, "energy_above_hull_meV_per_atom": 97, "cohesive_energy_eV_per_atom": 3.87, "band_gap_eV": 1.43, "gap_is_direct": false, "least_direct_gap_eV": 2.11, "density_g_per_cm3": 5.44, "volume_Å3_per_atom": 30.66, "magnetic_order": "none", "formation_energy_with_spin_orbit_eV_per_atom": -0.774, "band_gap_with_spin_orbit_eV": 1.41, "least_direct_gap_with_spin_orbit_eV": 2.1, "dimensions_of_bonding": 3, "is_polar": false, "nearest_neighbours_Å": {"Hf–Se": 2.5, "Ag–Se": 2.73, "Rb–Se": 3.14}, "neighbours": {"Rb": "4 Se at 3.14 Å [RbSe₄ tetrahedron]", "Ag": "4 Se at 2.73 Å and 2 Hf at 3.26 Å [AgSe₄ tetrahedron, angles 97 to 116°]", "Hf": "4 Se at 2.50 Å and 6 Ag at 3.26 Å [HfSe₄ tetrahedron]", "Se": "1 Hf at 2.50 Å, 3 Ag at 2.73 Å and 1 Rb at 3.14 Å"}, "lowest_mixture_of_other_formulas": [{"formula": "RbAgHfSe3", "space_group": "P2_1/m", "share_of_atoms": 0.667, "formation_energy_eV_per_atom": -1.248, "structure_is_from": "OQMD"}, {"formula": "Ag2Se", "space_group": "P2_12_12_1", "share_of_atoms": 0.333, "formation_energy_eV_per_atom": -0.125, "structure_is_from": "the Materials Project"}], "energy_above_that_mixture_meV_per_atom": 97}, "structure": {"cell": {"a": 6.51}, "sites": [["Rb", "1a", 0, 0, 0], ["Ag", "3c", 0, 0.5, 0.5], ["Hf", "1b", 0.5, 0.5, 0.5], ["Se", "4e", 0.2782, 0.2782, 0.2782]], "relaxed_in": "r²SCAN+rVV10", "before_relaxation": {"source": "a calculated one from the Open Quantum Materials Database", "space_group": "P-43m", "cell": {"a": 6.533}, "sites": [["Rb", "1a", 0, 0, 0], ["Ag", "3c", 0, 0.5, 0.5], ["Hf", "1b", 0.5, 0.5, 0.5], ["Se", "4e", 0.2777, 0.2777, 0.2777]]}}, "notes_on_the_results": {"notes": ["Through its 4 Se, Ag shares edges with 2 Hf, and corners with 8 Ag (Ag–Se–Ag 115°). Through its 4 Se, Hf shares edges with 6 Ag. That count leaves out Rb.", "No moments survive from a start with parallel spins.", "The band gap is indirect, from R to Γ. The least direct gap lies at Γ."], "on_the_method": {"known_error": "On compounds with a large volume per atom in our tests, it missed measured formation enthalpies by 0.06 eV per atom and volumes by 1.7% on average. Its competing phases and elements may have used any of our builds. Put on one zero, their energies agreed within 0.13 meV per atom in nine of ten, but about one magnetic run in fifty ended in another state."}}, "run_times": {"relaxation_and_ground_state": ["The learned potential PET-MAD, first guess at the structure, which DFT may not use (9 atoms): 9 s on 4 vCPUs (AMD EPYC).", "r²SCAN+rVV10 single point, 3 runs (9 atoms): from 7 s (3×3×3 k-mesh) to 10 s (32 k-points, spin-polarised) on 4 vCPUs (Intel Xeon), summing to 26 s.", "r²SCAN+rVV10 relaxation (9 atoms, 32 k-points, 5 steps): 11 s on 4 vCPUs (Intel Xeon).", "r²SCAN+rVV10 single point with band energies, 2 runs (9 atoms, 32 k-points): 11 s (bands at 4 k-points) and 23 s (bands at 19 k-points) on 4 vCPUs (Intel Xeon).", "r²SCAN+rVV10+SOC single point with band energies (9 atoms, 3×3×3 k-mesh, bands at 7 k-points): 10 s on 16 vCPUs (Intel Xeon).", "Together these used 8.0 vCPU-minutes."]}}